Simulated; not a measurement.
{"formula": "Sc2IrGa3", "space_group": "P6_3/mmc", "property": "electric field gradients and quadrupole couplings", "method": {"name": "r²SCAN", "program": "dft", "known_error": "These runs use's own PAW data, which differ from the ground state's."}, "notes": ["The gradients are for atoms at rest. Vzz is the tensor's principal value of largest size. A coupling is the size of eQVzz/h, for the isotope's tabulated quadrupole moment Q (Stone, IAEA, INDC(NDS)-0833, 2021).", "Spin–orbit coupling is left out, which can move the gradients at and beside Ir. In our tests it moved some heavy elements' by next to nothing, and Bi's in Bi₂Se₃ by over half."], "caution": "Some of these results are doubtful; see the notes after them.", "values": {"sites": {"Sc": {"Vzz_1e21_V_per_m2": 0.82, "asymmetry": 0.0, "isotope": "45Sc", "quadrupole_coupling_size_MHz": 4.39, "highest_NQR_line_MHz": 0.94}, "Ir": {"Vzz_1e21_V_per_m2": 10.7, "asymmetry": 0.0, "Vzz_axis": "along c", "isotope": "191Ir", "quadrupole_coupling_size_MHz": 211, "highest_NQR_line_MHz": 106}, "Ga": {"Vzz_1e21_V_per_m2": -6.75, "asymmetry": 0.14, "isotope": "69Ga", "quadrupole_coupling_size_MHz": 27.9, "highest_NQR_line_MHz": 14.0}}}, "structure": {"cell": {"a": 5.236, "c": 8.379}, "sites": [["Sc", "4f", "1/3", "2/3", 0.0534], ["Ir", "2a", 0, 0, 0], ["Ga", "6h", 0.831, 0.662, 0.25]], "relaxed_in": "r²SCAN", "starting_structure": "a calculated one from the Open Quantum Materials Database"}, "ground_state": {"method": "r²SCAN", "program": "dft", "energy_above_hull_meV_per_atom": 24, "magnetic_order": "none"}, "notes_on_the_results": {"notes": ["By Löwdin's projections in the DFT code, Ir's d orbitals hold 8.04 electrons, and dxy + dx²−y² − (dxz + dyz)/2 − dz² is +0.09, with z along the axis of Vzz. These counts move charge from anions to cations, so they compare only between sites with like neighbours, and to about 0.03 electron. A positive imbalance makes Vzz more positive, but uneven p orbitals, which aren't counted, often outweigh it.", "The gradient at Ir is less sure than the known error says.", "At Sc and Ga, a coarser mesh of k-points may change the gradient by up to a quarter, or by 0.04 × 10²¹ V/m² where it is small.", "The remaining notes are on the crystal's structure and ground state.", "The ground state's bands, in r²SCAN, touch or overlap only slightly, and that functional can close a real gap."]}, "run_times": {"this_property": ["r²SCAN single point with electric field gradients (12 atoms, 1,152 k-points): 20 s on 4 vCPUs (Intel Xeon).", "r²SCAN single point with electric field gradients on a coarser k-mesh as a check (12 atoms, 600 k-points): 36 s on 4 vCPUs (Intel Xeon).", "r²SCAN single point (12 atoms, 600 k-points): 29 s on 4 vCPUs (AMD EPYC).", "Together these used 5.7 vCPU-minutes."]}}